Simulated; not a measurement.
{"formula": "C4H6N4O7", "space_group": "P-1", "property": "band gap", "method": {"name": "HSE06, without phonons or spin–orbit coupling, but for the values that name the coupling", "program": "dft", "known_error": ""}, "notes": ["Coordinates of k are in the reciprocal axes of the conventional cell."], "structure": {"cell": {"a": 5.99, "b": 7.463, "c": 8.696, "alpha": 81.23, "beta": 87.52, "gamma": 88.48}, "sites": [["C", "2i", 0.1033, 0.1938, 0.2354], ["C", "2i", 0.2524, 0.0541, 0.3226], ["C", "2i", 0.303, 0.8866, 0.2459], ["C", "2i", 0.3908, 0.7324, 0.364], ["H", "2i", 0.1521, 0.837, 0.2014], ["H", "2i", 0.1705, 0.014, 0.4366], ["H", "2i", 0.4056, 0.1215, 0.3439], ["H", "2i", 0.4241, 0.9143, 0.1482], ["H", "2i", 0.4322, 0.5081, 0.6254], ["H", "2i", 0.4527, 0.383, 0.8108], ["O", "2i", 0.014, 0.503, 0.7567], ["O", "2i", 0.144, 0.3503, 0.4469], ["O", "2i", 0.1626, 0.1564, 0.9764], ["O", "2i", 0.1901, 0.0075, 0.695], ["O", "2i", 0.2505, 0.7774, 0.8744], ["O", "2i", 0.3207, 0.3843, 0.0519], ["O", "2i", 0.3467, 0.7257, 0.5055], ["N", "2i", 0.0742, 0.3655, 0.3175], ["N", "2i", 0.1357, 0.8708, 0.7805], ["N", "2i", 0.1996, 0.2546, 0.0713], ["N", "2i", 0.492, 0.3961, 0.6958]], "relaxed_in": "r²SCAN+rVV10", "starting_structure": "a measured one from the Crystallography Open Database"}, "values": {"band_gap_eV": 3.46, "gap_type": "direct", "valence_top_at": "zone-boundary point k = (0.5, 0, 0)", "conduction_bottom_at": "zone-boundary point k = (0.5, 0, 0)", "least_direct_gap_eV": 3.46, "band_gap_with_spin_orbit_eV": 3.46}, "ground_state": {"method": "r²SCAN+rVV10", "program": "dft", "energy_above_hull_meV_per_atom": 616, "band_gap_eV": 2.11, "magnetic_order": "none"}, "notes_on_the_results": {"notes": ["The valence bands are as high at Γ, to within 0.01 eV.", "Spin–orbit coupling doesn't change the gap in r²SCAN on this structure, and so is taken not to change HSE06's."]}, "run_times": {"this_property": ["HSE06 single point with band energies (42 atoms, 24 k-points, bands at 6 k-points): 45 s on 16 vCPUs (Intel Xeon).", "r²SCAN single point, 2 runs (42 atoms): 9 s (24 k-points) and 18 s (100 k-points) on 16 vCPUs (Intel Xeon).", "r²SCAN single point with band energies, 2 runs (42 atoms, 24 k-points): 12 s (bands at 15 k-points) and 38 s (bands at 105 k-points) on 16 vCPUs (Intel Xeon).", "r²SCAN+SOC single point with band energies (42 atoms, 24 k-points, with a search for the band edges over many further k-points): 30 s on 16 vCPUs (Intel Xeon).", "Together these used 41 vCPU-minutes.", "Of these, the runs added for a study of the band edges with spin–orbit coupling (methods run: r²SCAN, r²SCAN+SOC) used 29 vCPU-minutes.", "A calculation may also rest on runs that weren't added for it."]}}